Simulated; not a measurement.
{"formula": "Ti3O5(OH)2", "space_group": "C2/m", "property": "relaxed structure and ground state", "method": {"name": "MS2", "program": "VASP 6.6.1", "in_general": "The crystal is relaxed with density functional theory in VASP, a plane-wave PAW code, using MS2, a meta-GGA functional, with spin. DFT starts from a learned potential's guess (PET-MAD or PET-OMat) where that lies near the starting structure, and from the starting structure too where the guess goes far. A few collinear magnetic orders are tried wherever a moment survives, and the relaxation keeps the starting symmetry unless such an order lowers it. All this is at 0 K, for perfectly ordered crystals, without zero-point energy, spin–orbit coupling, a Hubbard U or long-range dispersion forces. VASP gives the energies, forces and stresses, and our own optimiser moves the atoms and the cell, with the stress corrected for the finite cutoff. In our tests, runs on one structure settled in states up to 0.17 eV per atom apart, and volumes were up to 8% too small."}, "structure": {"cell": {"a": 16.123, "b": 3.741, "c": 9.419, "beta": 98.89}, "sites": [["Ti", "4i", 0.1256, 0, 0.3465], ["Ti", "4i", 0.1753, 0, 0.0148], ["Ti", "4i", 0.2291, 0, 0.7158], ["O", "4i", 0.0177, 0, 0.3551], ["O", "4i", 0.0817, 0, 0.1141], ["O", "4i", 0.1356, 0, 0.8295], ["O", "4i", 0.1714, 0, 0.5431], ["O", "4i", 0.2389, 0, 0.2442], ["O", "4i", 0.2929, 0, 0.9558], ["O", "4i", 0.3452, 0, 0.6719], ["H", "4i", 0.0214, 0, 0.1009], ["H", "4i", 0.0398, 0, 0.6949]], "relaxed_in": "MS2", "starting_structure": "a calculated one from the Materials Project", "before_relaxation": {"space_group": "C2/m", "cell": {"a": 16.74, "b": 3.778, "c": 9.507, "beta": 100.28}, "sites": [["Ti", "4i", 0.1271, 0, 0.3397], ["Ti", "4i", 0.1771, 0, 0.007], ["Ti", "4i", 0.2311, 0, 0.7113], ["O", "4i", 0.0217, 0, 0.3448], ["O", "4i", 0.0868, 0, 0.1059], ["O", "4i", 0.1393, 0, 0.8204], ["O", "4i", 0.1746, 0, 0.5368], ["O", "4i", 0.2386, 0, 0.2476], ["O", "4i", 0.2925, 0, 0.9601], ["O", "4i", 0.3452, 0, 0.6755], ["H", "4i", 0.0282, 0, 0.0948], ["H", "4i", 0.037, 0, 0.6942]]}}, "values": {"volume_Å3_per_atom": 11.69, "density_g_per_cm3": 3.05, "formation_energy_eV_per_atom": -2.56, "band_gap_eV": 3.49, "least_direct_gap_eV": 3.54, "magnetic_order": "none"}, "notes_on_the_results": {"notes": ["Relaxed Ti₃O₅(OH)₂: space group C2/m, 24 atoms in the primitive cell, 11.69 Å³ per atom, 3.05 g/cm³", "Neighbours: Ti1 has 6 O (4 at 1.75 to 1.94 and 2 at 2.19 Å) [TiO₆ octahedron, uneven bonds, angles 74 to 105°]. Ti2 has 6 O at 1.76 to 2.24 Å [TiO₆ octahedron, uneven bonds, angles 78 to 107°]. Ti3 has 6 O (1 at 1.75, 4 at 1.96 to 1.98 and 1 at 2.33 Å) [TiO₆ octahedron, uneven bonds, angles 75 to 105°]. O1 has 1 H at 0.97 Å and 1 Ti at 1.75 Å. O2 has 1 H at 0.96 Å and 2 Ti at 1.89 and 2.19 Å (Ti–O–Ti 109°). O3 has 2 Ti at 1.76 and 1.98 Å (110° apart). O4 has 2 Ti at 1.75 and 1.88 Å (171° apart). O5 has 4 Ti (2 at 1.96, 1 at 2.19 and 1 at 2.24 Å). O6 has 4 Ti (2 at 1.95, 1 at 2.06 and 1 at 2.33 Å). O7 has 3 Ti (2 at 1.94 and 1 at 1.98 Å). H1 has 1 O at 0.96 Å, and faces 1 O at 2.41 Å (O–H···O 131°). H2 has 1 O at 0.97 Å, and faces 1 O at 1.84 Å (O–H···O 166°). The shortest Ti–Ti distance is 3.07 Å.", "The strongest bonds, judged by their lengths, form layers, and the shortest contact between those is O–H at 1.84 Å. Between atoms other than H it is O–O at 2.79 Å.", "DFT ends in this structure both from the starting structure and from a learned potential's guess.", "Formation energy: −2.560 eV per atom, from hcp Ti (space group P6_3/mmc), O₂ molecules and H₂ molecules.", "Magnetism: no moments survive from a start with parallel spins.", "Band gap (MS2): 3.49 eV, indirect, from a point near k = (0.23, 0.17, 0.27) to the zone-boundary point k = (1, 0, 0). The least direct gap is 3.54 eV, at a point near k = (0.13, 0, 0.2). Here k is in the reciprocal axes of the conventional cell."]}, "run_times": {"this_calculation": ["VASP, MS2 single point, 2 runs (24 atoms, 25 k-points, spin-polarised, light settings): 8.6 to 10 min each on 4 vCPUs.", "The learned potential PET-OMat, finite-difference Hessian to precondition DFT's relaxation, 3 runs (24 atoms): 11 to 18 s each on 4 vCPUs, summing to 40 s.", "VASP, MS2 relaxation, 3 runs (24 atoms): from 7.1 min (15 k-points, 6 steps) to 13 min (25 k-points, 6 steps) on 16 vCPUs (AMD EPYC), summing to 28 min.", "VASP, MS2 single point with band energies (24 atoms, 36 k-points, bands at 128 k-points): 11 min on 16 vCPUs (AMD EPYC).", "Together these used 12 vCPU-hours."]}}